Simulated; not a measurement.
{"material": "amorphous Sb₈Te₈₂Se₁₀", "nominal_atomic_percent": {"Sb": 8.0, "Se": 10.0, "Te": 82.0}, "how_its_cells_were_made": "A learned potential (a NEP) cooled 6 melts of about 100 atoms (starting temperature 1200 K) at 0.7 to 2.1 K/ps, under 0.3 GPa, and another, PET-MAD, annealed them. VASP, in r²SCAN+rVV10 without spin, then relaxed each glass's atoms and volume at 0 K. The melts were cooled under a load, which was chosen to bring six trial glasses near their measured densities. So fast a quench leaves more disorder than a real glass has, and the composition may really crystallise or unmix.", "cell": "Number 5 of 6. One cell's values scatter about the glass's.", "atoms_in_the_cell": {"Sb": 8, "Se": 10, "Te": 82}, "structure": {"method": "A learned potential's quench, last relaxed in r²SCAN+rVV10 by our DFT code.", "cubic_cell_side_angstrom": 15.257, "positions_angstrom": {"Sb": [[5.99, 11.57, 1.57], [11.05, 5.82, 10.33], [2.13, 5.78, 2.01], [6.16, 12.16, 9.38], [4.93, 8.79, 3.41], [0.28, 0.18, 4.32], [12.45, 7.51, 13.85], [11.96, 3.33, 6.65]], "Se": [[11.56, 5.78, 7.41], [3.1, 2.97, 0.61], [6.63, 11.99, 13.1], [9.72, 2.73, 7.92], [2.1, 13.21, 10.17], [0.73, 9.18, 6.88], [11.27, 5.33, 13.03], [1.33, 7.97, 3.26], [3.6, 10.97, 2.61], [7.23, 9.96, 3.19]], "Te": [[4.11, 3.37, 9.68], [6.69, 12.05, 6.59], [4.03, 7.23, 11.17], [9.57, 3.75, 4.79], [0.27, 12.59, 4.34], [7.44, 2.43, 2.06], [4.3, 12.47, 14.09], [12.12, 11.99, 0.61], [2.69, 3.66, 12.46], [12.67, 12.6, 3.98], [13.34, 2.41, 9.35], [10.39, 6.77, 3.16], [6.91, 6.74, 5.22], [3.62, 9.91, 11.88], [0.48, 14.94, 7.2], [12.6, 9.4, 10.17], [1.71, 9.36, 14.43], [9.41, 0.03, 14.15], [10.34, 2.3, 2.59], [15.2, 15.19, 1.01], [2.53, 7.48, 6.25], [14.36, 7.87, 11.72], [8.36, 13.54, 10.43], [3.53, 11.69, 7.13], [6.44, 5.77, 1.38], [0.35, 12.1, 13.45], [14.8, 5.31, 14.95], [3.39, 13.2, 4.62], [4.85, 4.26, 14.4], [0.38, 3.88, 3.51], [6.53, 6.64, 12.84], [2.32, 3.74, 5.65], [0.69, 5.53, 8.8], [12.41, 4.11, 1.44], [12.76, 0.37, 4.33], [1.28, 0.17, 11.08], [9.68, 15.06, 7.03], [4.17, 5.21, 3.95], [3.44, 0.08, 6.54], [6.31, 2.25, 10.93], [14.69, 2.75, 13.7], [8.67, 5.93, 14.85], [13.91, 7.24, 7.15], [0.63, 2.5, 7.88], [4.35, 2.09, 2.77], [12.29, 9.51, 6.48], [10.28, 11.82, 9.39], [3.57, 14.79, 1.91], [5.98, 1.27, 5.58], [4.61, 7.79, 0.59], [12.31, 13.61, 10.12], [1.76, 9.56, 9.53], [13.21, 9.71, 3.88], [10.41, 9.2, 12.53], [11.03, 9.32, 1.93], [15.15, 8.48, 1.14], [7.47, 1.91, 14.56], [5.2, 14.97, 11.26], [7.2, 6.1, 8.1], [9.34, 8.08, 5.4], [13.2, 5.52, 3.76], [15.16, 11.6, 9.93], [5.25, 3.56, 6.98], [8.69, 8.43, 8.6], [6.76, 14.03, 2.79], [14.39, 14.69, 12.65], [0.59, 12.54, 1.1], [13.97, 4.98, 10.67], [12.4, 14.81, 7.35], [4.79, 9.28, 6.56], [7.91, 5.16, 10.87], [12.75, 11.05, 13.34], [4.29, 15.23, 13.99], [6.87, 9.57, 10.33], [9.56, 12.36, 6.1], [8.86, 9.2, 14.95], [1.93, 6.33, 12.99], [10.58, 2.95, 10.4], [12.38, 14.96, 0.22], [8.6, 12.17, 14.76], [9.31, 13.05, 3.29], [11.93, 2.29, 13.96]]}}, "density": {"method": "The volume that VASP's r²SCAN+rVV10 gave after the learned potential's quench.", "known_error": "It was about 4% under the measured density in 32 chalcogenide glasses and films.", "g_per_cm3": 5.72}, "thermal_conductivity": {"method": "Calculated by the harmonic theory of Allen and Feldman, in r²SCAN+rVV10 without spin, by our plane-wave PAW DFT code. That relaxed the cell's atoms again at its volume, to 0.003 eV/Å, and found its force constants by perturbation theory, at 300 eV and Γ. They were interpolated to 4×4×4 wavevectors. The long-ranged forces of the Born charges are left out in this cell, where the filled and empty levels at that k-point, which may be a defect's, lie within 0.5 eV, and the levels there are smeared by 0.05 eV. A mode's diffusivity sums its couplings to the others by the heat flux, and we gave that sum's delta function a Gaussian's standard deviation of 0.26 meV, which is four spacings of the lower half of the modes. The modes have Bose–Einstein statistics, and the structure is frozen at every temperature. Anharmonicity, the long free paths of sound waves, any electrons' heat and a film's interfaces are left out.", "known_error": "It usually reads low, and it failed its check on changes. For about 35 chalcogenide glasses and films at room temperature, it gave a median of about 0.75 of the measured value, and 0.6 to 1.15 for eight in ten. Most bulk selenides read about 0.7, as did Ge₂Sb₂Te₅, the best-measured film, while one laboratory's films and two Te-rich glasses mostly read high. It followed the changes among bulk Ge–Ga–Se glasses, but among like tellurides it did worse than assuming none. Other temperatures are unchecked, and many such glasses soften or crystallise below 600 K.", "cautions": ["Some of these results are doubtful; see the notes after them."], "at_300_k_w_per_m_k": 0.157, "along_x_y_and_z_at_300_k_w_per_m_k": [0.157, 0.154, 0.159], "by_temperature_w_per_m_k": {"100 K": 0.148, "150 K": 0.153, "200 K": 0.155, "250 K": 0.156, "300 K": 0.157, "400 K": 0.157, "500 K": 0.158, "600 K": 0.158}, "notes_on_the_results": {"cautions": ["In this cell, some interpolated modes away from Γ are imaginary, and are left out."]}}, "notes_on_the_results": {"remarks": ["2 of the 6 melts showed Bragg peaks at first, and ended amorphous only when cooled again, faster."]}, "run_times": ["r²SCAN+rVV10 relaxation, perturbation theory and Allen–Feldman sums in our DFT code (100 atoms): 3,431 s on 16 vCPUs (AMD EPYC)."]}